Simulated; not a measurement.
{"series": "The ions of RhCl2X, in the gas", "what_changes": "the ligand X", "about": "These values are gathered from the members' own records, and the series may have further members that aren't given here. A pair of members is compared in the methods that have both. The methods disagree on it if two put it in opposite orders, each by more than any stated margin, and it's otherwise too close to tell if one is within that margin. Signs are counted likewise. A percentage is null where the mean size is within the margin. Agreement between methods doesn't show that they're right.", "quantities": [{"quantity": "the vertical ionisation energy, in eV", "methods_and_checks": ["Single points in PySCF, in a triple-zeta basis with diffuse functions (quadruple zeta for CCSD(T)), on ωB97X-D3(BJ) structures, with a shared spin–orbit shift and, unless the value is vertical, zero-point energy. A member may never have been made. The check that follows covers only the members that are marked as within it. On 24 measured vertical ionisation energies of transition metals' compounds (d⁰ and d¹⁰ halides and oxides, metallocenes and two carbonyls), ωB97M-V is off by a mean of 0.22 eV (2.3%), which passes the limit of 5% that was set beforehand, as do its trends."], "members": [{"member": "RhHCl2 (X = H)", "note": "The methods disagree on the spin of RhHCl2: the singlet is lower in B2GP-PLYP-D3(BJ), by up to 0.03 eV. The relaxed RhHCl2 is taken as the triplet in every method.", "ωB97M-V": 10.15, "PBE0-D3(BJ)": 9.82, "r²SCAN-D4": 9.59, "B2GP-PLYP-D3(BJ)": 9.72, "CCSD(T)": 9.94}, {"member": "RhMeCl2 (X = Me)", "note": "The methods disagree on the spin of RhMeCl2: the singlet is lower in B2GP-PLYP-D3(BJ), by up to 0.07 eV. The relaxed RhMeCl2 is taken as the triplet in every method.", "ωB97M-V": 9.77, "PBE0-D3(BJ)": 9.47, "r²SCAN-D4": 9.25, "B2GP-PLYP-D3(BJ)": 9.47, "CCSD(T)": 9.63}, {"member": "RhFCl2 (X = F)", "ωB97M-V": 10.73, "PBE0-D3(BJ)": 10.44, "r²SCAN-D4": 10.07, "B2GP-PLYP-D3(BJ)": 10.55, "CCSD(T)": 10.5}, {"member": "RhCl3 (X = Cl)", "note": "The methods disagree on the spin of RhCl3: the triplet is lower in PBE0-D3(BJ) and r²SCAN-D4, by up to 0.24 eV. The relaxed RhCl3 is taken as the singlet in every method. The methods disagree on the spin of RhCl3: the quintet is lower in r²SCAN-D4, by up to 0.02 eV. The relaxed RhCl3 is taken as the singlet in every method. Its own record has more doubts.", "ωB97M-V": 10.26, "PBE0-D3(BJ)": 9.96, "r²SCAN-D4": 9.66, "B2GP-PLYP-D3(BJ)": 10.32, "CCSD(T)": 10.03}, {"member": "RhCl2Br (X = Br)", "note": "The methods disagree on the spin of RhCl2Br: the triplet is lower in PBE0-D3(BJ) and r²SCAN-D4, by up to 0.27 eV. The relaxed RhCl2Br is taken as the singlet in every method. The methods disagree on the spin of RhCl2Br: the quintet is lower in r²SCAN-D4, by up to 0.03 eV. The relaxed RhCl2Br is taken as the singlet in every method.", "ωB97M-V": 10.0, "PBE0-D3(BJ)": 9.7, "r²SCAN-D4": 9.42, "B2GP-PLYP-D3(BJ)": 9.54, "CCSD(T)": 9.77}, {"member": "RhCl2(NH2) (X = NH2, amido)", "note": "The methods disagree on the spin of RhCl2(NH2): the triplet is lower in ωB97M-V, by up to 0.02 eV. The relaxed RhCl2(NH2) is taken as the singlet in every method. In the reference determinant of B2GP-PLYP-D3(BJ), RhCl2(NH2)⁺ at the neutral's structure is a mixture of spins (⟨S²⟩ is 1.09, against 0.75 for a pure doublet), which makes B2GP-PLYP-D3(BJ) less sure. Its own record has more doubts.", "ωB97M-V": 9.35, "PBE0-D3(BJ)": 9.08, "r²SCAN-D4": 8.74, "B2GP-PLYP-D3(BJ)": 9.53, "CCSD(T)": 9.33}, {"member": "RhCl2(OH) (X = OH, hydroxo)", "note": "The methods disagree on the spin of RhCl2(OH): the triplet is lower in r²SCAN-D4, by up to 0.03 eV. The relaxed RhCl2(OH) is taken as the singlet in every method. In the reference determinant of B2GP-PLYP-D3(BJ), RhCl2(OH)⁺ at the neutral's structure is a mixture of spins (⟨S²⟩ is 0.91, against 0.75 for a pure doublet), which makes B2GP-PLYP-D3(BJ) less sure.", "ωB97M-V": 10.02, "PBE0-D3(BJ)": 9.72, "r²SCAN-D4": 9.38, "B2GP-PLYP-D3(BJ)": 9.74, "CCSD(T)": 9.77}], "agreement": {"margin": 0.05, "all methods": {"on_each_member's_sign": {"agree": 7, "disagree": 0}, "on_each_pair's_order": {"agree": 17, "disagree": 1, "too_close_to_tell": 3}}, "PBE0-D3(BJ) against ωB97M-V": {"on_each_member's_sign": {"agree": 7, "disagree": 0}, "on_each_pair's_order": {"agree": 20, "disagree": 0, "too_close_to_tell": 1}, "mean_difference": -0.299, "mean_absolute_difference_as_percent_of_the_mean_size": 3.0, "mean_absolute_difference_in_changes_between_members_as_percent_of_their_mean_size": 3.8}, "r²SCAN-D4 against ωB97M-V": {"on_each_member's_sign": {"agree": 7, "disagree": 0}, "on_each_pair's_order": {"agree": 20, "disagree": 0, "too_close_to_tell": 1}, "mean_difference": -0.596, "mean_absolute_difference_as_percent_of_the_mean_size": 5.9, "mean_absolute_difference_in_changes_between_members_as_percent_of_their_mean_size": 11.6}, "B2GP-PLYP-D3(BJ) against ωB97M-V": {"on_each_member's_sign": {"agree": 7, "disagree": 0}, "on_each_pair's_order": {"agree": 17, "disagree": 1, "too_close_to_tell": 3}, "mean_difference": -0.201, "mean_absolute_difference_as_percent_of_the_mean_size": 2.7, "mean_absolute_difference_in_changes_between_members_as_percent_of_their_mean_size": 57.3}, "CCSD(T) against ωB97M-V": {"on_each_member's_sign": {"agree": 7, "disagree": 0}, "on_each_pair's_order": {"agree": 20, "disagree": 0, "too_close_to_tell": 1}, "mean_difference": -0.187, "mean_absolute_difference_as_percent_of_the_mean_size": 1.9, "mean_absolute_difference_in_changes_between_members_as_percent_of_their_mean_size": 16.9}}}, {"quantity": "the adiabatic ionisation energy, in eV", "methods_and_checks": ["Single points in PySCF, in a triple-zeta basis with diffuse functions (quadruple zeta for CCSD(T)), on ωB97X-D3(BJ) structures, with a shared spin–orbit shift and, unless the value is vertical, zero-point energy. A member may never have been made. Each ion has the lowest form that any start reached. Other isomers weren't searched for, and may lie lower. The check that follows covers only the members that are marked as within it. On 23 measured adiabatic ionisation energies of transition metals' compounds (small oxides, carbonyls, Cp compounds and three monofluorides), ωB97M-V is off by a mean of 0.22 eV (2.9%), which passes the limit of 5% that was set beforehand, as do its trends."], "members": [{"member": "RhHCl2 (X = H)", "note": "RhHCl2⁺ has 1 stretched or broken Rh–H bond (3.02 Å) and 1 new Cl–H contact at a bonding distance (1.29 Å). So this value isn't comparable with an intact ion's. The methods disagree on the spin of RhHCl2: the singlet is lower in B2GP-PLYP-D3(BJ), by up to 0.03 eV. The relaxed RhHCl2 is taken as the triplet in every method.", "ωB97M-V": 8.77, "PBE0-D3(BJ)": 8.87, "r²SCAN-D4": 9.17, "B2GP-PLYP-D3(BJ)": 8.88, "CCSD(T)": 8.95}, {"member": "RhMeCl2 (X = Me)", "note": "The methods disagree on the spin of RhMeCl2: the singlet is lower in B2GP-PLYP-D3(BJ), by up to 0.07 eV. The relaxed RhMeCl2 is taken as the triplet in every method. The methods disagree on the spin of RhMeCl2⁺: the quartet is lower in PBE0-D3(BJ) and r²SCAN-D4, by up to 0.15 eV. The relaxed RhMeCl2⁺ is taken as the doublet in every method.", "ωB97M-V": 9.52, "PBE0-D3(BJ)": 9.4, "r²SCAN-D4": 9.28, "B2GP-PLYP-D3(BJ)": 9.24, "CCSD(T)": 9.45}, {"member": "RhFCl2 (X = F)", "note": "The doublet of RhFCl2⁺ lies too close to its quartet to be sure of its spin.", "ωB97M-V": 10.65, "PBE0-D3(BJ)": 10.37, "r²SCAN-D4": 10.05, "B2GP-PLYP-D3(BJ)": 10.13, "CCSD(T)": 10.46}, {"member": "RhCl3 (X = Cl)", "note": "The methods disagree on the spin of RhCl3: the triplet is lower in PBE0-D3(BJ) and r²SCAN-D4, by up to 0.24 eV. The relaxed RhCl3 is taken as the singlet in every method. The methods disagree on the spin of RhCl3: the quintet is lower in r²SCAN-D4, by up to 0.02 eV. The relaxed RhCl3 is taken as the singlet in every method. Its own record has more doubts.", "ωB97M-V": 10.31, "PBE0-D3(BJ)": 9.81, "r²SCAN-D4": 9.42, "B2GP-PLYP-D3(BJ)": 9.77, "CCSD(T)": 10.01}, {"member": "RhCl2Br (X = Br)", "note": "The methods disagree on the spin of RhCl2Br: the triplet is lower in PBE0-D3(BJ) and r²SCAN-D4, by up to 0.27 eV. The relaxed RhCl2Br is taken as the singlet in every method. The methods disagree on the spin of RhCl2Br: the quintet is lower in r²SCAN-D4, by up to 0.03 eV. The relaxed RhCl2Br is taken as the singlet in every method. Its own record has more doubts.", "ωB97M-V": 10.01, "PBE0-D3(BJ)": 9.51, "r²SCAN-D4": 9.14, "B2GP-PLYP-D3(BJ)": 9.46, "CCSD(T)": 9.71}, {"member": "RhCl2(NH2) (X = NH2, amido)", "note": "The methods disagree on the spin of RhCl2(NH2): the triplet is lower in ωB97M-V, by up to 0.02 eV. The relaxed RhCl2(NH2) is taken as the singlet in every method. In the reference determinant of CCSD(T), RhCl2(NH2)⁺ is a mixture of spins (⟨S²⟩ is 0.91, against 0.75 for a pure doublet), which makes CCSD(T) less sure.", "ωB97M-V": 9.27, "PBE0-D3(BJ)": 9.0, "r²SCAN-D4": 8.69, "B2GP-PLYP-D3(BJ)": 9.05, "CCSD(T)": 9.13}, {"member": "RhCl2(OH) (X = OH, hydroxo)", "note": "The methods disagree on the spin of RhCl2(OH): the triplet is lower in r²SCAN-D4, by up to 0.03 eV. The relaxed RhCl2(OH) is taken as the singlet in every method.", "ωB97M-V": 9.94, "PBE0-D3(BJ)": 9.67, "r²SCAN-D4": 9.4, "B2GP-PLYP-D3(BJ)": 9.59, "CCSD(T)": 9.77}], "agreement": {"margin": 0.05, "all methods": {"on_each_member's_sign": {"agree": 7, "disagree": 0}, "on_each_pair's_order": {"agree": 16, "disagree": 3, "too_close_to_tell": 2}}, "PBE0-D3(BJ) against ωB97M-V": {"on_each_member's_sign": {"agree": 7, "disagree": 0}, "on_each_pair's_order": {"agree": 20, "disagree": 1}, "mean_difference": -0.263, "mean_absolute_difference_as_percent_of_the_mean_size": 3.0, "mean_absolute_difference_in_changes_between_members_as_percent_of_their_mean_size": 31.3}, "r²SCAN-D4 against ωB97M-V": {"on_each_member's_sign": {"agree": 7, "disagree": 0}, "on_each_pair's_order": {"agree": 16, "disagree": 3, "too_close_to_tell": 2}, "mean_difference": -0.474, "mean_absolute_difference_as_percent_of_the_mean_size": 6.0, "mean_absolute_difference_in_changes_between_members_as_percent_of_their_mean_size": 63.2}, "B2GP-PLYP-D3(BJ) against ωB97M-V": {"on_each_member's_sign": {"agree": 7, "disagree": 0}, "on_each_pair's_order": {"agree": 20, "disagree": 1}, "mean_difference": -0.336, "mean_absolute_difference_as_percent_of_the_mean_size": 3.8, "mean_absolute_difference_in_changes_between_members_as_percent_of_their_mean_size": 34.8}, "CCSD(T) against ωB97M-V": {"on_each_member's_sign": {"agree": 7, "disagree": 0}, "on_each_pair's_order": {"agree": 20, "disagree": 1}, "mean_difference": -0.141, "mean_absolute_difference_as_percent_of_the_mean_size": 2.0, "mean_absolute_difference_in_changes_between_members_as_percent_of_their_mean_size": 23.8}}}, {"quantity": "the adiabatic electron affinity, in eV", "methods_and_checks": ["Single points in PySCF, in a triple-zeta basis with diffuse functions (quadruple zeta for CCSD(T)), on ωB97X-D3(BJ) structures, with a shared spin–orbit shift and, unless the value is vertical, zero-point energy. A member may never have been made. Each ion has the lowest form that any start reached. Other isomers weren't searched for, and may lie lower. The check that follows covers only the members that are marked as within it. On 36 measured adiabatic electron affinities of transition metals' compounds (mostly oxides and carbonyls, with only two halides), ωB97M-V is off by a mean of 0.20 eV (9.8%), which passes the limit of 12% that was set beforehand, as do its trends."], "members": [{"member": "RhHCl2 (X = H)", "note": "The methods disagree on the spin of RhHCl2: the singlet is lower in B2GP-PLYP-D3(BJ), by up to 0.03 eV. The relaxed RhHCl2 is taken as the triplet in every method.", "ωB97M-V": 3.59, "PBE0-D3(BJ)": 3.34, "r²SCAN-D4": 3.19, "B2GP-PLYP-D3(BJ)": 3.56, "CCSD(T)": 3.54}, {"member": "RhMeCl2 (X = Me)", "note": "The methods disagree on the spin of RhMeCl2: the singlet is lower in B2GP-PLYP-D3(BJ), by up to 0.07 eV. The relaxed RhMeCl2 is taken as the triplet in every method.", "ωB97M-V": 3.41, "PBE0-D3(BJ)": 3.15, "r²SCAN-D4": 2.99, "B2GP-PLYP-D3(BJ)": 3.38, "CCSD(T)": 3.33}, {"member": "RhFCl2 (X = F)", "note": "The methods disagree on the spin of RhFCl2⁻: the doublet is lower in ωB97M-V, by up to 0.04 eV. The relaxed RhFCl2⁻ is taken as the quartet in every method. In B2GP-PLYP-D3(BJ), RhFCl2⁻ slid away from the electronic state that it started in.", "ωB97M-V": 4.01, "PBE0-D3(BJ)": 3.72, "r²SCAN-D4": 3.46, "B2GP-PLYP-D3(BJ)": 3.82, "CCSD(T)": 3.88}, {"member": "RhCl3 (X = Cl)", "note": "The methods disagree on the spin of RhCl3: the triplet is lower in PBE0-D3(BJ) and r²SCAN-D4, by up to 0.24 eV. The relaxed RhCl3 is taken as the singlet in every method. The methods disagree on the spin of RhCl3: the quintet is lower in r²SCAN-D4, by up to 0.02 eV. The relaxed RhCl3 is taken as the singlet in every method. Its own record has more doubts.", "ωB97M-V": 4.24, "PBE0-D3(BJ)": 4.12, "r²SCAN-D4": 3.94, "B2GP-PLYP-D3(BJ)": 3.95, "CCSD(T)": 4.14}, {"member": "RhCl2Br (X = Br)", "note": "The methods disagree on the spin of RhCl2Br: the triplet is lower in PBE0-D3(BJ) and r²SCAN-D4, by up to 0.27 eV. The relaxed RhCl2Br is taken as the singlet in every method. The methods disagree on the spin of RhCl2Br: the quintet is lower in r²SCAN-D4, by up to 0.03 eV. The relaxed RhCl2Br is taken as the singlet in every method. Its own record has more doubts.", "ωB97M-V": 4.22, "PBE0-D3(BJ)": 4.11, "r²SCAN-D4": 3.94, "B2GP-PLYP-D3(BJ)": 3.88, "CCSD(T)": 4.11}, {"member": "RhCl2(NH2) (X = NH2, amido)", "note": "The methods disagree on the spin of RhCl2(NH2): the triplet is lower in ωB97M-V, by up to 0.02 eV. The relaxed RhCl2(NH2) is taken as the singlet in every method.", "ωB97M-V": 3.28, "PBE0-D3(BJ)": 2.98, "r²SCAN-D4": 2.82, "B2GP-PLYP-D3(BJ)": 2.83, "CCSD(T)": 3.01}, {"member": "RhCl2(OH) (X = OH, hydroxo)", "note": "The methods disagree on the spin of RhCl2(OH): the triplet is lower in r²SCAN-D4, by up to 0.03 eV. The relaxed RhCl2(OH) is taken as the singlet in every method.", "ωB97M-V": 3.71, "PBE0-D3(BJ)": 3.51, "r²SCAN-D4": 3.34, "B2GP-PLYP-D3(BJ)": 3.43, "CCSD(T)": 3.57}], "agreement": {"margin": 0.05, "all methods": {"on_each_member's_sign": {"agree": 7, "disagree": 0}, "on_each_pair's_order": {"agree": 18, "disagree": 1, "too_close_to_tell": 2}}, "PBE0-D3(BJ) against ωB97M-V": {"on_each_member's_sign": {"agree": 7, "disagree": 0}, "on_each_pair's_order": {"agree": 20, "disagree": 0, "too_close_to_tell": 1}, "mean_difference": -0.219, "mean_absolute_difference_as_percent_of_the_mean_size": 5.8, "mean_absolute_difference_in_changes_between_members_as_percent_of_their_mean_size": 19.7}, "r²SCAN-D4 against ωB97M-V": {"on_each_member's_sign": {"agree": 7, "disagree": 0}, "on_each_pair's_order": {"agree": 20, "disagree": 0, "too_close_to_tell": 1}, "mean_difference": -0.397, "mean_absolute_difference_as_percent_of_the_mean_size": 10.5, "mean_absolute_difference_in_changes_between_members_as_percent_of_their_mean_size": 24.0}, "B2GP-PLYP-D3(BJ) against ωB97M-V": {"on_each_member's_sign": {"agree": 7, "disagree": 0}, "on_each_pair's_order": {"agree": 18, "disagree": 1, "too_close_to_tell": 2}, "mean_difference": -0.23, "mean_absolute_difference_as_percent_of_the_mean_size": 6.1, "mean_absolute_difference_in_changes_between_members_as_percent_of_their_mean_size": 40.2}, "CCSD(T) against ωB97M-V": {"on_each_member's_sign": {"agree": 7, "disagree": 0}, "on_each_pair's_order": {"agree": 19, "disagree": 0, "too_close_to_tell": 2}, "mean_difference": -0.126, "mean_absolute_difference_as_percent_of_the_mean_size": 3.3, "mean_absolute_difference_in_changes_between_members_as_percent_of_their_mean_size": 16.5}}}, {"quantity": "the peak of the total cross section for ionisation by electrons, in Å²", "methods_and_checks": ["The binary-encounter-Bethe (BEB) model, on PySCF's Hartree–Fock orbitals with its threshold moved to DFT's ionisation energy, or on G₀W₀'s levels from ωB97X-D3(BJ). Both have core potentials beyond Ne. On 1 measured peak cross section of a transition metal's compound, BEB on Hartree–Fock's levels is off by 0.30 Å² (2.0%), but that is too few to judge."], "members": [{"member": "RhHCl2 (X = H)", "note": "The methods disagree on the spin of RhHCl2: the singlet is lower in B2GP-PLYP-D3(BJ), by up to 0.03 eV. The relaxed RhHCl2 is taken as the triplet in every method.", "BEB on Hartree–Fock's levels": 10.8, "BEB on G₀W₀'s levels": 12.8}, {"member": "RhMeCl2 (X = Me)", "note": "The methods disagree on the spin of RhMeCl2: the singlet is lower in B2GP-PLYP-D3(BJ), by up to 0.07 eV. The relaxed RhMeCl2 is taken as the triplet in every method.", "BEB on Hartree–Fock's levels": 13.3, "BEB on G₀W₀'s levels": 15.8}, {"member": "RhFCl2 (X = F)", "BEB on Hartree–Fock's levels": 10.8, "BEB on G₀W₀'s levels": 12.9}, {"member": "RhCl3 (X = Cl)", "note": "The methods disagree on the spin of RhCl3: the triplet is lower in PBE0-D3(BJ) and r²SCAN-D4, by up to 0.24 eV. The relaxed RhCl3 is taken as the singlet in every method. The methods disagree on the spin of RhCl3: the quintet is lower in r²SCAN-D4, by up to 0.02 eV. The relaxed RhCl3 is taken as the singlet in every method.", "BEB on Hartree–Fock's levels": 13.8, "BEB on G₀W₀'s levels": 15.8}, {"member": "RhCl2Br (X = Br)", "note": "The methods disagree on the spin of RhCl2Br: the triplet is lower in PBE0-D3(BJ) and r²SCAN-D4, by up to 0.27 eV. The relaxed RhCl2Br is taken as the singlet in every method. The methods disagree on the spin of RhCl2Br: the quintet is lower in r²SCAN-D4, by up to 0.03 eV. The relaxed RhCl2Br is taken as the singlet in every method.", "BEB on Hartree–Fock's levels": 14.6, "BEB on G₀W₀'s levels": 16.7}, {"member": "RhCl2(NH2) (X = NH2, amido)", "note": "The methods disagree on the spin of RhCl2(NH2): the triplet is lower in ωB97M-V, by up to 0.02 eV. The relaxed RhCl2(NH2) is taken as the singlet in every method.", "BEB on Hartree–Fock's levels": 13.3, "BEB on G₀W₀'s levels": 15.9}, {"member": "RhCl2(OH) (X = OH, hydroxo)", "note": "The methods disagree on the spin of RhCl2(OH): the triplet is lower in r²SCAN-D4, by up to 0.03 eV. The relaxed RhCl2(OH) is taken as the singlet in every method.", "BEB on Hartree–Fock's levels": 12.1, "BEB on G₀W₀'s levels": 14.5}], "agreement": {"BEB on G₀W₀'s levels against BEB on Hartree–Fock's levels": {"on_each_member's_sign": {"agree": 7, "disagree": 0}, "on_each_pair's_order": {"agree": 17, "disagree": 1, "too_close_to_tell": 3}, "mean_difference": 2.24, "mean_absolute_difference_as_percent_of_the_mean_size": 17.7, "mean_absolute_difference_in_changes_between_members_as_percent_of_their_mean_size": 16.7}}}, {"quantity": "the mean static electronic polarisability, in Å³", "methods_and_checks": ["ωB97M-V without its VV10 term, in PySCF, with all electrons in x2c-TZVPPall and diffuse functions. The polarisability is the electronic part alone, from the dipole in small static fields. The check that follows covers only the members that are marked as within it. On 16 measured polarisabilities (of hydrides, halides, three metallocenes and OsO4), ωB97M-V is off by a mean of 0.31 Å³ (3.6%), which passes the limit of 6% that was set beforehand, as do its trends."], "members": [{"member": "RhHCl2 (X = H)", "note": "The methods disagree on the spin of RhHCl2: the singlet is lower in B2GP-PLYP-D3(BJ), by up to 0.03 eV. The relaxed RhHCl2 is taken as the triplet in every method.", "ωB97M-V": 10.5}, {"member": "RhMeCl2 (X = Me)", "note": "The methods disagree on the spin of RhMeCl2: the singlet is lower in B2GP-PLYP-D3(BJ), by up to 0.07 eV. The relaxed RhMeCl2 is taken as the triplet in every method.", "ωB97M-V": 12.5}, {"member": "RhFCl2 (X = F)", "ωB97M-V": 10.2}, {"member": "RhCl3 (X = Cl)", "note": "The methods disagree on the spin of RhCl3: the triplet is lower in PBE0-D3(BJ) and r²SCAN-D4, by up to 0.24 eV. The relaxed RhCl3 is taken as the singlet in every method. The methods disagree on the spin of RhCl3: the quintet is lower in r²SCAN-D4, by up to 0.02 eV. The relaxed RhCl3 is taken as the singlet in every method.", "ωB97M-V": 12.4}, {"member": "RhCl2Br (X = Br)", "note": "The methods disagree on the spin of RhCl2Br: the triplet is lower in PBE0-D3(BJ) and r²SCAN-D4, by up to 0.27 eV. The relaxed RhCl2Br is taken as the singlet in every method. The methods disagree on the spin of RhCl2Br: the quintet is lower in r²SCAN-D4, by up to 0.03 eV. The relaxed RhCl2Br is taken as the singlet in every method.", "ωB97M-V": 13.6}, {"member": "RhCl2(NH2) (X = NH2, amido)", "note": "The methods disagree on the spin of RhCl2(NH2): the triplet is lower in ωB97M-V, by up to 0.02 eV. The relaxed RhCl2(NH2) is taken as the singlet in every method.", "ωB97M-V": 11.9}, {"member": "RhCl2(OH) (X = OH, hydroxo)", "note": "The methods disagree on the spin of RhCl2(OH): the triplet is lower in r²SCAN-D4, by up to 0.03 eV. The relaxed RhCl2(OH) is taken as the singlet in every method.", "ωB97M-V": 10.9}]}]}